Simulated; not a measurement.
{"formula": "SrIn2TiF8", "space_group": "P2/m", "property": "electric field gradients and quadrupole couplings", "method": {"name": "r²SCAN+U+rVV10 (U = 1.4 eV on Ti)", "program": "dft", "known_error": "In our tests on 74 crystals, none a known magnet or with a U, 83 quadrupole couplings lay typically 10% from the measured ones, but small ones can be far off, and in four salts with nearly degenerate d orbitals Fe's Mössbauer splittings were mostly 1.6 to 3 times too large."}, "notes": ["The gradients are for atoms at rest. Vzz is the tensor's principal value of largest size. A coupling is the size of eQVzz/h, for the isotope's tabulated quadrupole moment Q (Stone, IAEA, INDC(NDS)-0833, 2021). A site's number counts its element's sites in the structure's order.", "Spin–orbit coupling is left out, which can move the gradients at and beside In. In our tests it moved some heavy elements' by next to nothing, and Bi's in Bi₂Se₃ by over half.", "The remaining notes are on the crystal's structure and ground state.", "In our tests on five chlorides and bromides, the gap in r²SCAN with a U was up to 1.5 eV too narrow. We have tested no fluoride, whose gap may be several eV too narrow."], "caution": "Some of these results are doubtful; see the notes after them.", "values": {"sites": {"Sr": {"Vzz_1e21_V_per_m2": 6.84, "asymmetry": 0.39, "isotope": "87Sr", "quadrupole_coupling_size_MHz": 50.4, "highest_NQR_line_MHz": 8.3}, "In": {"Vzz_1e21_V_per_m2": 7.8, "asymmetry": 0.3, "Vzz_axis": "at 85° to its shortest bond (to F)", "isotope": "115In", "quadrupole_coupling_size_MHz": 146, "highest_NQR_line_MHz": 24.1}, "Ti": {"Vzz_1e21_V_per_m2": -5.77, "asymmetry": 0.96, "isotope": "49Ti", "quadrupole_coupling_size_MHz": 34.5, "highest_NQR_line_MHz": 6.65}, "F1": {"Vzz_1e21_V_per_m2": -0.51, "asymmetry": 0.33}, "F2": {"Vzz_1e21_V_per_m2": 4.13, "asymmetry": 0.25}, "F3": {"Vzz_1e21_V_per_m2": 5.27, "asymmetry": 0.55}}}, "structure": {"cell": {"a": 4.404, "b": 7.228, "c": 6.356, "beta": 94.03}, "sites": [["Sr", "1a", 0, 0, 0], ["In", "2l", 0.5, 0.2577, 0.5], ["Ti", "1b", 0, 0.5, 0], ["F", "2m", 0.4625, 0, 0.2362], ["F", "2n", 0.358, 0.5, 0.1664], ["F", "4o", 0.119, 0.3024, 0.8245]], "relaxed_in": "r²SCAN+U+rVV10 (U = 1.4 eV on Ti)", "starting_structure": "a calculated one from the Alexandria database"}, "ground_state": {"method": "r²SCAN+U+rVV10", "program": "dft", "energy_above_hull_meV_per_atom": 143, "magnetic_order": "none"}, "notes_on_the_results": {"notes": ["By Löwdin's projections, In's p orbital along the axis of Vzz holds 0.15 electrons, and the two across it 0.25 each on average. These counts move charge from anions to cations, so they compare only between sites with like neighbours, and to about 0.03 electron. In our tests an imbalance of under 0.2 electron followed the gradient poorly.", "Where the asymmetry is near 1, Vzz's sign and axis say little.", "The remaining notes are on the crystal's structure and ground state.", "The crystal's strongest bonds, judged by their lengths, formed layers before its relaxation, and now form a three-dimensional network."]}, "run_times": {"this_property": ["r²SCAN+U+rVV10 single point with electric field gradients (12 atoms, 200 k-points): 7 s on 16 vCPUs (AMD EPYC).", "r²SCAN+U+rVV10 single point (12 atoms, 200 k-points): 11 s on 16 vCPUs (AMD EPYC).", "Together these used 4.8 vCPU-minutes."]}}